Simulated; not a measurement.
{"formula": "Ti5VGa2", "space_group": "P-4m2", "property": "plasma frequency and Fermi velocity", "method": {"name": "r²SCAN", "program": "The DFT code and BoltzTraP2 26.3.1", "known_error": "In our tests on 28 metals, its plasma frequencies missed the measured ones by 13% in the median and were mostly too high, most of all in the magnets Fe and FeSn, at 1.7 and 2.6 times the measured."}, "notes": ["BoltzTraP2 interpolated the bands from 950 irreducible k-points. The sums over the Fermi surface are at 300 K, without spin–orbit coupling, averaged over magnetic domains. The plasma frequency is Drude's, unscreened. All electrons are taken to have one mean free path λ, which isn't calculated. Correlations that make electrons heavier are left out.", "These are the figures of the magnetic order that is given, and can change much with that order.", "The remaining notes are on the crystal's structure and ground state.", "r²SCAN can give a metal moments that are too large, or that the real one lacks, and can choose the wrong order."], "caution": "The crystal's structure or ground state is in some doubt; see the notes after the results.", "structure": {"cell": {"a": 5.029, "c": 5.028}, "sites": [["Ti", "1a", 0, 0, 0], ["Ti", "4k", 0.2485, 0.5, 0.2559], ["V", "1d", 0, 0, 0.5], ["Ga", "2g", 0, 0.5, 0.7502]], "relaxed_in": "r²SCAN", "starting_structure": "a calculated one from the Open Quantum Materials Database"}, "values": {"plasma_frequency_eV": 1.79, "rms_fermi_velocity_1e5_m_per_s": 1.38, "resistivity_times_mean_free_path_1e-16_ohm_m2": 23.4, "lowest_plasma_frequency_eV": 1.75, "highest_plasma_frequency_eV": 1.81, "resistivity_times_mean_free_path_along_best_axis_1e-16_ohm_m2": 23.3, "resistivity_times_mean_free_path_along_worst_axis_1e-16_ohm_m2": 23.7}, "ground_state": {"method": "r²SCAN", "program": "dft", "energy_above_hull_meV_per_atom": 33, "magnetic_order": "antiferromagnetic"}, "notes_on_the_results": {"notes": ["The plasma frequency is 1.81 eV in the ab plane and 1.75 along c, with a root mean square of 1.79. On their own k-mesh, these sums have 1.03 states per eV and atom at the Fermi level.", "The resistivity times λ is 23.3 × 10⁻¹⁶ Ω m² in the ab plane and 23.7 along c, with a harmonic mean of 23.4.", "The remaining notes are on the crystal's structure and ground state.", "In its magnetic order, a distortion strains the crystal by up to 0.4%, which is averaged out in the structure that is given."]}, "run_times": {"this_property": ["r²SCAN single point with band energies, 8 runs (16 atoms, 360 k-points, spin-polarised): from 63 s (bands at 64 k-points) to 2.7 min (bands at 320 k-points) on 16 vCPUs, summing to 15 min.", "BoltzTraP2, band interpolation and Boltzmann transport, 4 runs (16 atoms, 28 bands): from 8 s (64 irreducible k-points) to 21 s (950 irreducible k-points) on 4 vCPUs (AMD EPYC), summing to 48 s.", "Together these used 4.1 vCPU-hours."]}}